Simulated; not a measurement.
{"formula": "Y2ScIn3Te6", "space_group": "C2/m", "property": "electric field gradients and quadrupole couplings", "method": {"name": "r²SCAN+rVV10", "program": "dft", "known_error": "In our tests on 74 crystals, 83 quadrupole couplings of various elements lay typically 10% from the measured ones, and within 25% four times in five, though small ones can be far off."}, "notes": ["The gradients are for atoms at rest. Vzz is the tensor's principal value of largest size. A coupling is the size of eQVzz/h, for the isotope's tabulated quadrupole moment Q (Stone, IAEA, INDC(NDS)-0833, 2021). A site's number counts its element's sites in the structure's order.", "Spin–orbit coupling is left out, which can move the gradients at and beside In and Te. In our tests it moved some heavy elements' by next to nothing, and Bi's in Bi₂Se₃ by over half."], "caution": "Some of these results are doubtful; see the notes after them.", "structure": {"cell": {"a": 7.487, "b": 12.955, "c": 8.353, "beta": 107.35}, "sites": [["Y", "4g", 0, 0.334, 0], ["Sc", "2a", 0, 0, 0], ["In", "2d", 0, 0.5, 0.5], ["In", "4h", 0, 0.1706, 0.5], ["Te", "4i", 0.2483, 0, 0.7786], ["Te", "8j", 0.233, 0.1609, 0.2167]], "relaxed_in": "r²SCAN+rVV10", "starting_structure": "a calculated one from the Alexandria database"}, "values": {"sites": {"Y": {"Vzz_1e21_V_per_m2": -0.45, "asymmetry": 0.63}, "Sc": {"Vzz_1e21_V_per_m2": -0.67, "asymmetry": 0.69, "isotope": "45Sc", "quadrupole_coupling_size_MHz": 3.55, "highest_NQR_line_MHz": 0.723}, "In1": {"Vzz_1e21_V_per_m2": -1.8, "asymmetry": 0.79, "Vzz_axis": "at 39° to its shortest bond (to Te)", "isotope": "115In", "quadrupole_coupling_size_MHz": 33.6, "highest_NQR_line_MHz": 5.3}, "In2": {"Vzz_1e21_V_per_m2": -1.4, "asymmetry": 0.06, "Vzz_axis": "along c", "isotope": "115In", "quadrupole_coupling_size_MHz": 26.2, "highest_NQR_line_MHz": 4.36}, "Te1": {"Vzz_1e21_V_per_m2": 5.46, "asymmetry": 0.4}, "Te2": {"Vzz_1e21_V_per_m2": 5.19, "asymmetry": 0.33}}}, "ground_state": {"method": "r²SCAN+rVV10", "program": "dft", "energy_above_hull_meV_per_atom": 24, "magnetic_order": "none"}, "notes_on_the_results": {"notes": ["By Löwdin's projections, In1's p orbital along the axis of Vzz holds 0.40 electrons, and the two across it 0.36 each on average; In2's p orbital along the axis of Vzz holds 0.40 electrons, and the two across it 0.36 each on average. These counts move charge from anions to cations, so they compare only between sites with like neighbours, and to about 0.03 electron. In our tests an imbalance of under 0.2 electron followed the gradient poorly.", "At Y, Sc, Te1 and Te2, a coarser mesh of k-points may change the gradient by up to a quarter, or by 0.04 × 10²¹ V/m² where it is small.", "The remaining notes are on the crystal's structure and ground state.", "The ground state's bands, in r²SCAN+rVV10, touch or overlap only slightly, and that functional can close a real gap."]}, "run_times": {"this_property": ["r²SCAN+rVV10 single point with electric field gradients, 2 runs (12 atoms): 16 s (240 k-points) and 30 s (504 k-points) on 16 vCPUs (AMD EPYC).", "r²SCAN+rVV10 single point (12 atoms, 240 k-points): 25 s on 16 vCPUs (AMD EPYC).", "Together these used 19 vCPU-minutes."]}}